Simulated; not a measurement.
{"formula": "KUI6", "space_group": "C2/m", "property": "magnetic ordering temperature, exchange couplings and magnons", "method": {"name": "r²SCAN+rVV10 fit to collinear orders' energies, with a classical Monte Carlo", "program": "The DFT code and UppASD 6.0.2", "known_error": "Our tests had too few crystals with such spins to give its error."}, "notes": ["The couplings are from the energies of collinear orders, with the relaxed crystal held. 12 runs were made, in cells of up to 32 atoms. The k-meshes have 9 to 18 points.", "The Curie–Weiss temperature is much rougher than an ordering temperature, and can have the wrong sign where couplings compete.", "With the same couplings, quantum spins S would have mean-field and Curie–Weiss temperatures (S + 1)/S times as large as these classical ones.", "The remaining notes are on the crystal's structure and ground state.", "A partly filled 5f shell has several states in r²SCAN, and a calculation can end in one that is up to 0.1 eV per atom above the lowest, with another gap and another ranking of the magnetic orders.", "The ground state's moments on uranium are the spins alone, without the orbital moments that spin–orbit coupling brings. The real moments on uranium, and their order, may be quite different, or they may vanish.", "r²SCAN puts the filled 5f levels of uranium too high and the empty ones too low, so the real gap may be much wider than r²SCAN's, as it was by 1.5 to 2 eV in our tests of three dioxides.", "r²SCAN+rVV10 can choose the wrong magnetic order, or give one to a crystal that really has none."], "caution": "Some of these results are doubtful; see the notes after them.", "structure": {"cell": {"a": 8.327, "b": 12.299, "c": 7.466, "beta": 105.88}, "sites": [["K", "2a", 0, 0, 0], ["U", "2d", 0, 0.5, 0.5], ["I", "4i", 0.2343, 0, 0.684], ["I", "8j", 0.1739, 0.3295, 0.7537]], "relaxed_in": "r²SCAN+rVV10", "starting_structure": "a calculated one from the Alexandria database"}, "values": {"neel_temperature_K": null}, "ground_state": {"method": "r²SCAN+rVV10", "program": "dft", "energy_above_hull_meV_per_atom": 20, "magnetic_order": "antiferromagnetic"}, "notes_on_the_results": {"notes": ["The fit is too poor for any of the figures below to be given as a value. Such a misfit comes from couplings of more than two spins, from orbitals that are filled differently in different orders, or from longer couplings than could be fitted.", "They are fitted to E = −Σ J e·e over pairs of unit vectors, so a positive J favours parallel spins. There are 3 couplings, out to 8.3 Å, which take in those of longer bonds. Of the couplings, 2 are too small to tell from none, and taken as none. The fit misses the energies by 1.2 meV per spin, where those energies span 5.6 meV per spin. The spins are U 1.0 μB, as their shares of the net moment when all are parallel. Spin–orbit coupling is left out, and the functional describes the f moments of U badly, so what follows may be far from the truth.", "The chief couplings in meV, each with the first atom's number of such neighbours and how their spins lie: U–U −0.94 (4 at 7.43 Å, opposed).", "All of one atom's couplings add up to: U +3.75 meV. In such a sum each counts as positive where it favours this order. In the model, parallel spins lie 3.7 meV per spin above this order, with the structure held.", "In the model this order is stable against every small turn, so no spiral, canting or other order lies lower.", "In a classical Monte Carlo (UppASD) it orders at 6.0 K, against 14 K in mean field. In one direction its order has next to no stiffness, since its layers or chains are hardly coupled or since couplings cancel, and a lone layer or chain of such spins never quite orders. So the Monte Carlo's figure is only an estimate: the temperature at which the order spreads across the finite sample that was simulated, or across one of its layers. Whether and where the real crystal orders would depend on its anisotropy and on quantum fluctuations, which are left out. The Curie–Weiss temperature is −14 K for these classical spins.", "Magnons, by UppASD's linear spin-wave theory without anisotropy: their band is 7.5 meV wide, and long waves travel at 7.0 km/s in the fastest direction. The long waves' speed in the slowest direction couldn't be settled."]}, "run_times": {"this_property": ["r²SCAN+rVV10 single point, 6 runs (16 atoms, 12 k-points, spin-polarised): 47 to 83 s each on 4 vCPUs (Intel Xeon), summing to 6.2 min.", "r²SCAN+rVV10 single point, 6 runs (spin-polarised): from 8 s (16 atoms, 12 k-points) to 36 s (32 atoms, 9 k-points) on 16 vCPUs, summing to 2.2 min.", "UppASD, classical Heisenberg Monte Carlo temperature scan with the model's ground state and spin waves (2 spins and 4 couplings per cell, supercells of some thousands of spins): 48 s on 16 vCPUs (AMD EPYC).", "Together these used 72 vCPU-minutes."]}}